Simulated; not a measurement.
{"formula": "K2Mg[B6O7(OH)6]2·4H2O", "space_group": "P-1", "property": "relaxed structure and formation energy", "method": {"name": "r²SCAN", "program": "dft", "known_error": "On oxides and halides in our tests, it missed measured formation enthalpies by 0.07 eV per atom and volumes by 1% on average. Its competing phases and elements may have used any of our builds. Put on one zero, their energies agreed within 0.13 meV per atom in nine of ten, but about one magnetic run in fifty ended in another state."}, "notes": ["A learned potential took the relaxation's first steps, and DFT finished it. No distortion of lower symmetry was looked for, except any that an order of spins or orbitals brings, so the crystal may be unstable against one.", "The hull is built from a list of measured and predicted phases of these elements, in the same method. Most of those were relaxed by a learned potential and then loosely by DFT, which in a few left the potential's cell as it was.", "The formation energy leaves out zero-point energy, which matters with so much hydrogen.", "A label such as H1 counts that element's sites, in the structure's order.", "Our list of phases has no other structure of this formula, so none was compared.", "The gap in r²SCAN is typically 20 to 30% too narrow, by our tests."], "values": {"formation_energy_eV_per_atom": -1.913, "energy_above_hull_meV_per_atom": 0, "cohesive_energy_eV_per_atom": 5.14, "band_gap_eV": 6.26, "gap_is_direct": true, "least_direct_gap_eV": 6.26, "density_g_per_cm3": 2.05, "volume_Å3_per_atom": 9.13, "magnetic_order": "none", "dimensions_of_bonding": 3, "is_polar": false, "nearest_neighbours_Å": {"H–O": 0.97, "B–O": 1.35, "Mg–O": 2.05, "K–O": 2.72}, "neighbours": {"K": "8 O at 2.72 to 3.07 Å [1 more O at 3.60 Å]", "Mg": "6 O (2 at 2.05, 2 at 2.11 and 2 at 2.12 Å) [MgO₆ octahedron]", "H1, H2, H3, H5, H8, H9 and H10": "1 O at 0.97 to 0.98 Å, facing 1 O at 1.76 to 1.94 Å (O–H···O 155 to 176°)", "H4 and H7": "1 O at 0.99 to 1.00 Å, facing 1 O at 1.62 to 1.64 Å (O–H···O 176 to 178°)", "H6": "1 O at 0.97 Å, facing 1 O at 2.00 Å (O–H···O 171°)", "B1, B5 and B6": "3 O at 1.35 to 1.38 Å", "B2, B3 and B4": "4 O at 1.43 to 1.52 Å", "O1 and O7": "1 H at 0.98 to 0.99 Å, 1 B at 1.45 to 1.48 Å and 1 Mg at 2.05 to 2.11 Å", "O2 and O12": "1 H at 0.98 Å and 1 B at 1.38 to 1.46 Å", "O3 and O14": "1 H at 0.97 to 0.98 Å, 1 B at 1.37 to 1.38 Å and 2 K at 2.88 to 2.99 Å", "O4, O9, O11 and O15": "2 B at 1.35 to 1.48 Å (121 to 125° apart)", "O5 and O13": "2 B at 1.36 to 1.45 Å (120 to 123° apart) and 1 K at 2.72 to 2.82 Å", "O6": "2 H at 0.98 and 1.00 Å (104° apart), 1 Mg at 2.12 Å and 1 K at 3.07 Å", "O8": "3 B (1 at 1.50, 1 at 1.51 and 1 at 1.52 Å)", "O10": "2 H at 0.97 and 0.98 Å (106° apart) and 1 K at 3.04 Å"}, "shortest_distances_of_other_pairs_Å": {"K–B": 3.26}, "lowest_mixture_of_other_formulas": [{"formula": "KB5O7(OH)2·H2O", "space_group": "P2_1/c", "share_of_atoms": 0.547, "formation_energy_eV_per_atom": -2.145, "structure_is_from": "the Materials Project"}, {"formula": "MgB3O3(OH)5·5H2O", "space_group": "P-1", "share_of_atoms": 0.328, "formation_energy_eV_per_atom": -1.554, "structure_is_from": "the Materials Project"}, {"formula": "MgB2O(OH)6", "space_group": "P4_2/n", "share_of_atoms": 0.082, "formation_energy_eV_per_atom": -1.815, "structure_is_from": "the Materials Project"}, {"formula": "K2B4O5(OH)4·2H2O", "space_group": "P2_12_12_1", "share_of_atoms": 0.043, "formation_energy_eV_per_atom": -1.852, "structure_is_from": "the Materials Project"}], "energy_above_that_mixture_meV_per_atom": -1}, "structure": {"cell": {"a": 7.487, "b": 7.769, "c": 10.8, "alpha": 108.05, "beta": 95.43, "gamma": 91.24}, "sites": [["K", "2i", 0.2635, 0.6334, 0.6017], ["Mg", "1a", 0, 0, 0], ["H", "2i", 0.0227, 0.3541, 0.0368], ["H", "2i", 0.1206, 0.0497, 0.6004], ["H", "2i", 0.1195, 0.3045, 0.2678], ["H", "2i", 0.1312, 0.9713, 0.7849], ["H", "2i", 0.1911, 0.2848, 0.7652], ["H", "2i", 0.2773, 0.4664, 0.862], ["H", "2i", 0.2796, 0.1889, 0.1058], ["H", "2i", 0.3051, 0.9679, 0.8745], ["H", "2i", 0.3893, 0.4291, 0.0594], ["H", "2i", 0.4004, 0.306, 0.6326], ["B", "2i", 0.1151, 0.5676, 0.296], ["B", "2i", 0.1331, 0.8963, 0.3557], ["B", "2i", 0.1685, 0.6993, 0.1183], ["B", "2i", 0.3342, 0.0153, 0.2065], ["B", "2i", 0.3625, 0.155, 0.4452], ["B", "2i", 0.4595, 0.7596, 0.0434], ["O", "2i", 0.0256, 0.7499, 0.0375], ["O", "2i", 0.0517, 0.0598, 0.6748], ["O", "2i", 0.0987, 0.4168, 0.336], ["O", "2i", 0.115, 0.5519, 0.1657], ["O", "2i", 0.133, 0.7309, 0.3908], ["O", "2i", 0.1801, 0.9202, 0.8543], ["O", "2i", 0.2063, 0.1142, 0.1436], ["O", "2i", 0.2265, 0.8656, 0.2319], ["O", "2i", 0.2309, 0.0415, 0.4611], ["O", "2i", 0.2741, 0.3869, 0.7725], ["O", "2i", 0.3242, 0.6389, 0.0442], ["O", "2i", 0.407, 0.299, 0.0365], ["O", "2i", 0.4237, 0.1345, 0.3268], ["O", "2i", 0.4415, 0.2967, 0.548], ["O", "2i", 0.4668, 0.936, 0.1176]], "relaxed_in": "r²SCAN", "before_relaxation": {"source": "a calculated one from the Materials Project", "space_group": "P-1", "cell": {"a": 7.617, "b": 7.877, "c": 10.94, "alpha": 108.55, "beta": 94.56, "gamma": 91.83}, "sites": [["K", "2i", 0.2631, 0.6334, 0.5979], ["Mg", "1a", 0, 0, 0], ["H", "2i", 0.0207, 0.358, 0.0392], ["H", "2i", 0.1211, 0.0515, 0.5981], ["H", "2i", 0.1249, 0.3049, 0.2635], ["H", "2i", 0.1306, 0.9768, 0.782], ["H", "2i", 0.193, 0.2849, 0.7616], ["H", "2i", 0.2839, 0.4658, 0.8593], ["H", "2i", 0.2849, 0.1876, 0.1033], ["H", "2i", 0.3025, 0.9701, 0.8707], ["H", "2i", 0.387, 0.4298, 0.0569], ["H", "2i", 0.3965, 0.3076, 0.6323], ["B", "2i", 0.1149, 0.5678, 0.2922], ["B", "2i", 0.1299, 0.8952, 0.3533], ["B", "2i", 0.1668, 0.6995, 0.1156], ["B", "2i", 0.3326, 0.0153, 0.2052], ["B", "2i", 0.3576, 0.1539, 0.4438], ["B", "2i", 0.4595, 0.7589, 0.0441], ["O", "2i", 0.0294, 0.7479, 0.0337], ["O", "2i", 0.0546, 0.0656, 0.675], ["O", "2i", 0.1012, 0.4177, 0.3313], ["O", "2i", 0.1109, 0.5531, 0.1624], ["O", "2i", 0.1337, 0.7306, 0.3875], ["O", "2i", 0.1774, 0.9246, 0.8505], ["O", "2i", 0.21, 0.1144, 0.1419], ["O", "2i", 0.2216, 0.8668, 0.2291], ["O", "2i", 0.2246, 0.0415, 0.4587], ["O", "2i", 0.2782, 0.386, 0.7693], ["O", "2i", 0.3244, 0.6381, 0.0439], ["O", "2i", 0.4064, 0.3, 0.0349], ["O", "2i", 0.4194, 0.1338, 0.3258], ["O", "2i", 0.4374, 0.294, 0.5463], ["O", "2i", 0.4666, 0.9351, 0.118]]}}, "notes_on_the_results": {"notes": ["Through its 6 O, Mg shares corners with 4 B. Through their 3 O, B1, B5 and B6 each share corners with 2 B (B–O–B 120 to 125°). Through its 4 O, B2 shares corners with 4 B (B–O–B 118 to 125°). Through their 4 O, B3 and B4 each share corners with 1 Mg and 4 B (B–O–B 118 to 124°). That count leaves out K.", "The formation energy is relative to bcc K, hcp Mg, H₂ molecules, α-rhombohedral B and O₂ molecules.", "The relaxed crystal is itself among the listed phases, one from the Materials Project, and the Materials Project or the COD lists a sample in its space group.", "No moments survive from a start with parallel spins.", "The band gap is direct, at Γ."]}, "run_times": {"relaxation_and_ground_state": ["The learned potential PET-MAD, first guess at the structure, which DFT may not use (65 atoms): 40 s on 4 vCPUs (AMD EPYC).", "r²SCAN single point, 2 runs (65 atoms): 17 s (18 k-points, spin-polarised) and 25 s (72 k-points) on 16 vCPUs (AMD EPYC).", "r²SCAN relaxation (65 atoms, 18 k-points, 7 steps): 23 s on 16 vCPUs (AMD EPYC).", "r²SCAN single point with band energies, 2 runs (65 atoms, 18 k-points): 10 s (bands at 7 k-points) and 30 s (bands at 80 k-points) on 16 vCPUs (AMD EPYC).", "Together these used 31 vCPU-minutes."]}}